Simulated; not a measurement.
{"series": "Grain boundaries in Sn (β-tin): symmetric tilt about [1-10]", "what_changes": "the tilt angle, which is 0° on (001)", "about": "These values are gathered from the members' own records, and the series may have further members that aren't given here. A pair of members is compared in the methods that have both. The methods disagree on it if two put it in opposite orders, each by more than any stated margin, and it's otherwise too close to tell if one is within that margin. Signs are counted likewise. A percentage is null where the mean size is within the margin. Agreement between methods doesn't show that they're right.", "quantities": [{"quantity": "the boundary's energy, in J/m²", "methods_and_checks": ["DFT at 0 K in the DFT code, on the lowest form that a search with potentials found, but for any that was set aside. r²SCAN relaxed it, and PBEsol and RPBE are single points, scaled to their own bulk volumes. The parted faces keep the boundary's repeat, with no larger reconstruction, and may keep part of the boundary. This sort missed its lab check, of clean boundaries in metals. The median of three of our higher-energy boundaries stood for a polycrystal. The energies were measured hot, and ours are at 0 K. Works of separation are unchecked."], "members": [{"member": "22°, (114)[1-10] symmetric tilt boundary", "note": "In our r²SCAN single points α-tin lies about 0.12 eV an atom below β-tin, and the simple hexagonal form only 0.006 above, so open or wide cores may be favoured. Few or none of the search's random starts led straight to this form, so a lower one may well exist. The grains are distorted even in their middles (an atom's neighbours lie up to 0.16 Å from their places), so the two boundaries interact. ", "r²SCAN": 0.223, "PBEsol": 0.256, "RPBE": 0.162}, {"member": "60°, (334)[1-10] symmetric tilt boundary", "note": "In our r²SCAN single points α-tin lies about 0.12 eV an atom below β-tin, and the simple hexagonal form only 0.006 above, so open or wide cores may be favoured. Few or none of the search's random starts led straight to this form, so a lower one may well exist. With all its atoms free, the cleaved cell's thin grains or its second boundary changed, and r²SCAN's work of separation was 0.72 J/m². So the half of it around that boundary was held, which can leave the work a few per cent high. 62% of the cell's atoms fit neither grain, so this is a wide layer, perhaps of another phase, whose energy needn't be a sharp boundary's and may depend on the cell.", "r²SCAN": 0.268, "PBEsol": 0.389, "RPBE": 0.223}, {"member": "75°, (111)[1-10] symmetric tilt boundary", "note": "In our r²SCAN single points α-tin lies about 0.12 eV an atom below β-tin, and the simple hexagonal form only 0.006 above, so open or wide cores may be favoured.", "r²SCAN": 0.254, "PBEsol": 0.25, "RPBE": 0.153}, {"member": "98°, (332)[1-10] symmetric tilt boundary", "note": "In our r²SCAN single points α-tin lies about 0.12 eV an atom below β-tin, and the simple hexagonal form only 0.006 above, so open or wide cores may be favoured.", "r²SCAN": 0.173, "PBEsol": 0.285, "RPBE": 0.151}, {"member": "114°, (221)[1-10] symmetric tilt boundary", "note": "In our r²SCAN single points α-tin lies about 0.12 eV an atom below β-tin, and the simple hexagonal form only 0.006 above, so open or wide cores may be favoured. With all its atoms free, the cleaved cell's thin grains or its second boundary changed, and r²SCAN's work of separation was 0.78 J/m². So the half of it around that boundary was held, which can leave the work a few per cent high. 61% of the cell's atoms fit neither grain, so this is a wide layer, perhaps of another phase, whose energy needn't be a sharp boundary's and may depend on the cell.", "r²SCAN": 0.251, "PBEsol": 0.346, "RPBE": 0.198}, {"member": "125°, (552)[1-10] symmetric tilt boundary", "note": "In our r²SCAN single points α-tin lies about 0.12 eV an atom below β-tin, and the simple hexagonal form only 0.006 above, so open or wide cores may be favoured. With all its atoms free, the cleaved cell's thin grains or its second boundary changed, and r²SCAN's work of separation was 0.80 J/m². So the half of it around that boundary was held, which can leave the work a few per cent high. The grains are distorted even in their middles (an atom's neighbours lie up to 0.18 Å from their places), so the two boundaries interact. 60% of the cell's atoms fit neither grain, so this is a wide layer, perhaps of another phase, whose energy needn't be a sharp boundary's and may depend on the cell.", "r²SCAN": 0.277, "PBEsol": 0.311, "RPBE": 0.199}], "agreement": {"margin": 0.02, "all methods": {"on_each_member's_sign": {"agree": 6, "disagree": 0}, "on_each_pair's_order": {"agree": 7, "disagree": 3, "too_close_to_tell": 5}}, "PBEsol against r²SCAN": {"on_each_member's_sign": {"agree": 6, "disagree": 0}, "on_each_pair's_order": {"agree": 7, "disagree": 3, "too_close_to_tell": 5}, "mean_difference": 0.0652, "mean_absolute_difference_as_percent_of_the_mean_size": 27.6, "mean_absolute_difference_in_changes_between_members_as_percent_of_their_mean_size": 140.3}, "RPBE against r²SCAN": {"on_each_member's_sign": {"agree": 6, "disagree": 0}, "on_each_pair's_order": {"agree": 7, "disagree": 0, "too_close_to_tell": 8}, "mean_difference": -0.06, "mean_absolute_difference_as_percent_of_the_mean_size": 24.9, "mean_absolute_difference_in_changes_between_members_as_percent_of_their_mean_size": 76.3}}}, {"quantity": "the work of separation, in J/m²", "methods_and_checks": ["DFT at 0 K in the DFT code, on the lowest form that a search with potentials found, but for any that was set aside. r²SCAN relaxed it, and PBEsol and RPBE are single points, scaled to their own bulk volumes. The parted faces keep the boundary's repeat, with no larger reconstruction, and may keep part of the boundary. This sort missed its lab check, of clean boundaries in metals. The median of three of our higher-energy boundaries stood for a polycrystal. The energies were measured hot, and ours are at 0 K. Works of separation are unchecked."], "members": [{"member": "22°, (114)[1-10] symmetric tilt boundary", "note": "In our r²SCAN single points α-tin lies about 0.12 eV an atom below β-tin, and the simple hexagonal form only 0.006 above, so open or wide cores may be favoured. Few or none of the search's random starts led straight to this form, so a lower one may well exist. The grains are distorted even in their middles (an atom's neighbours lie up to 0.16 Å from their places), so the two boundaries interact. ", "r²SCAN": 0.7, "PBEsol": 0.91, "RPBE": 0.42}, {"member": "60°, (334)[1-10] symmetric tilt boundary", "note": "In our r²SCAN single points α-tin lies about 0.12 eV an atom below β-tin, and the simple hexagonal form only 0.006 above, so open or wide cores may be favoured. Few or none of the search's random starts led straight to this form, so a lower one may well exist. With all its atoms free, the cleaved cell's thin grains or its second boundary changed, and r²SCAN's work of separation was 0.72 J/m². So the half of it around that boundary was held, which can leave the work a few per cent high. 62% of the cell's atoms fit neither grain, so this is a wide layer, perhaps of another phase, whose energy needn't be a sharp boundary's and may depend on the cell.", "r²SCAN": 0.75, "PBEsol": 0.85, "RPBE": 0.43}, {"member": "75°, (111)[1-10] symmetric tilt boundary", "note": "In our r²SCAN single points α-tin lies about 0.12 eV an atom below β-tin, and the simple hexagonal form only 0.006 above, so open or wide cores may be favoured.", "r²SCAN": 0.74, "PBEsol": 1.12, "RPBE": 0.52}, {"member": "98°, (332)[1-10] symmetric tilt boundary", "note": "In our r²SCAN single points α-tin lies about 0.12 eV an atom below β-tin, and the simple hexagonal form only 0.006 above, so open or wide cores may be favoured.", "r²SCAN": 0.88, "PBEsol": 1.01, "RPBE": 0.53}, {"member": "114°, (221)[1-10] symmetric tilt boundary", "note": "In our r²SCAN single points α-tin lies about 0.12 eV an atom below β-tin, and the simple hexagonal form only 0.006 above, so open or wide cores may be favoured. With all its atoms free, the cleaved cell's thin grains or its second boundary changed, and r²SCAN's work of separation was 0.78 J/m². So the half of it around that boundary was held, which can leave the work a few per cent high. 61% of the cell's atoms fit neither grain, so this is a wide layer, perhaps of another phase, whose energy needn't be a sharp boundary's and may depend on the cell.", "r²SCAN": 0.8, "PBEsol": 1.0, "RPBE": 0.5}, {"member": "125°, (552)[1-10] symmetric tilt boundary", "note": "In our r²SCAN single points α-tin lies about 0.12 eV an atom below β-tin, and the simple hexagonal form only 0.006 above, so open or wide cores may be favoured. With all its atoms free, the cleaved cell's thin grains or its second boundary changed, and r²SCAN's work of separation was 0.80 J/m². So the half of it around that boundary was held, which can leave the work a few per cent high. The grains are distorted even in their middles (an atom's neighbours lie up to 0.18 Å from their places), so the two boundaries interact. 60% of the cell's atoms fit neither grain, so this is a wide layer, perhaps of another phase, whose energy needn't be a sharp boundary's and may depend on the cell.", "r²SCAN": 0.82, "PBEsol": 1.0, "RPBE": 0.5}], "agreement": {"margin": 0.04, "all methods": {"on_each_member's_sign": {"agree": 6, "disagree": 0}, "on_each_pair's_order": {"agree": 6, "disagree": 4, "too_close_to_tell": 5}}, "PBEsol against r²SCAN": {"on_each_member's_sign": {"agree": 6, "disagree": 0}, "on_each_pair's_order": {"agree": 6, "disagree": 4, "too_close_to_tell": 5}, "mean_difference": 0.2, "mean_absolute_difference_as_percent_of_the_mean_size": 25.6, "mean_absolute_difference_in_changes_between_members_as_percent_of_their_mean_size": 139.5}, "RPBE against r²SCAN": {"on_each_member's_sign": {"agree": 6, "disagree": 0}, "on_each_pair's_order": {"agree": 6, "disagree": 0, "too_close_to_tell": 9}, "mean_difference": -0.298, "mean_absolute_difference_as_percent_of_the_mean_size": 38.2, "mean_absolute_difference_in_changes_between_members_as_percent_of_their_mean_size": 66.4}}}, {"quantity": "the excess volume, in Å³/Å²", "methods_and_checks": ["DFT at 0 K in the DFT code, on the lowest form that a search with potentials found, but for any that was set aside. r²SCAN relaxed it, and PBEsol and RPBE are single points, scaled to their own bulk volumes. The parted faces keep the boundary's repeat, with no larger reconstruction, and may keep part of the boundary. This sort missed its lab check, of clean boundaries in metals. The median of three of our higher-energy boundaries stood for a polycrystal. The energies were measured hot, and ours are at 0 K. Works of separation are unchecked."], "members": [{"member": "22°, (114)[1-10] symmetric tilt boundary", "note": "In our r²SCAN single points α-tin lies about 0.12 eV an atom below β-tin, and the simple hexagonal form only 0.006 above, so open or wide cores may be favoured. Few or none of the search's random starts led straight to this form, so a lower one may well exist. The grains are distorted even in their middles (an atom's neighbours lie up to 0.16 Å from their places), so the two boundaries interact. ", "r²SCAN": 0.36}, {"member": "60°, (334)[1-10] symmetric tilt boundary", "note": "In our r²SCAN single points α-tin lies about 0.12 eV an atom below β-tin, and the simple hexagonal form only 0.006 above, so open or wide cores may be favoured. Few or none of the search's random starts led straight to this form, so a lower one may well exist. With all its atoms free, the cleaved cell's thin grains or its second boundary changed, and r²SCAN's work of separation was 0.72 J/m². So the half of it around that boundary was held, which can leave the work a few per cent high. 62% of the cell's atoms fit neither grain, so this is a wide layer, perhaps of another phase, whose energy needn't be a sharp boundary's and may depend on the cell.", "r²SCAN": 0.5}, {"member": "75°, (111)[1-10] symmetric tilt boundary", "note": "In our r²SCAN single points α-tin lies about 0.12 eV an atom below β-tin, and the simple hexagonal form only 0.006 above, so open or wide cores may be favoured.", "r²SCAN": 0.18}, {"member": "98°, (332)[1-10] symmetric tilt boundary", "note": "In our r²SCAN single points α-tin lies about 0.12 eV an atom below β-tin, and the simple hexagonal form only 0.006 above, so open or wide cores may be favoured.", "r²SCAN": 0.29}, {"member": "114°, (221)[1-10] symmetric tilt boundary", "note": "In our r²SCAN single points α-tin lies about 0.12 eV an atom below β-tin, and the simple hexagonal form only 0.006 above, so open or wide cores may be favoured. With all its atoms free, the cleaved cell's thin grains or its second boundary changed, and r²SCAN's work of separation was 0.78 J/m². So the half of it around that boundary was held, which can leave the work a few per cent high. 61% of the cell's atoms fit neither grain, so this is a wide layer, perhaps of another phase, whose energy needn't be a sharp boundary's and may depend on the cell.", "r²SCAN": 0.42}, {"member": "125°, (552)[1-10] symmetric tilt boundary", "note": "In our r²SCAN single points α-tin lies about 0.12 eV an atom below β-tin, and the simple hexagonal form only 0.006 above, so open or wide cores may be favoured. With all its atoms free, the cleaved cell's thin grains or its second boundary changed, and r²SCAN's work of separation was 0.80 J/m². So the half of it around that boundary was held, which can leave the work a few per cent high. The grains are distorted even in their middles (an atom's neighbours lie up to 0.18 Å from their places), so the two boundaries interact. 60% of the cell's atoms fit neither grain, so this is a wide layer, perhaps of another phase, whose energy needn't be a sharp boundary's and may depend on the cell.", "r²SCAN": 0.26}]}]}